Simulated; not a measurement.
{"formula": "CsGdZnTe3", "space_group": "Cmcm", "property": "lattice thermal conductivity", "of": {"temperature_K": 600}, "method": {"name": "the phonons' Boltzmann equation with three-phonon, four-phonon and isotope scattering but none by spins, and wave-like tunnelling between branches, on forces from r²SCAN+rVV10", "program": "The DFT code, phono3py 4.13 and FourPhonon 1.3, with our own scripts for the force constants", "known_error": "In our tests near 300 K, some in PBEsol, crystals that were too anharmonic for this method or had imaginary modes came out at 0.3 to 4 times the measured value."}, "notes": ["An element's sites are numbered in the order in which the structure lists them.", "Wavevectors q are in the reciprocal axes of the conventional cell. After ≡ comes the shortest equivalent one.", "The values leave out spin–orbit coupling.", "The remaining notes are on the crystal's structure and ground state.", "The gap in r²SCAN+rVV10 is typically 20 to 30% too narrow, by our tests.", "With spin–orbit coupling a gap in r²SCAN+rVV10 is usually too narrow, so it needn't be nearer the real one than the gap without.", "r²SCAN+rVV10 can choose the wrong magnetic order, or give one to a crystal that really has none."], "caution": "Some of these results are doubtful; see the notes after them.", "structure": {"cell": {"a": 4.413, "b": 16.711, "c": 11.714}, "sites": [["Cs", "4c", 0, 0.2563, 0.25], ["Gd", "4a", 0, 0, 0], ["Zn", "4c", 0, 0.5403, 0.25], ["Te", "4c", 0, 0.9419, 0.25], ["Te", "8f", 0, 0.376, 0.5592]], "relaxed_in": "r²SCAN+rVV10", "starting_structure": "a measured one from the Crystallography Open Database"}, "values": {"conductivity_W_per_m_K": null}, "ground_state": {"method": "r²SCAN+rVV10", "program": "dft", "energy_above_hull_meV_per_atom": 0, "magnetic_order": "antiferromagnetic"}, "notes_on_the_results": {"notes": ["The conductivity isn't settled, since in displacements as large as thermal motion's at 600 K the cubic forces are 31.7% of the harmonic ones, and we trust force constants of the lattice at rest only up to 30%. Its phonons' widths are on average 5.5% of their frequencies. The fitted force constants give no imaginary phonon.", "The solution itself came to 0.54 W/(m K), as a mean over directions. That and the figures below may be far off, and count as no values. In our tests, crystals that were too anharmonic mostly came out at 0.4 to 0.9 times their measured conductivities, but CuI at 4 times. The force constants were fitted to the forces in 58 randomly displaced supercells, with Born charges found by perturbation theory with PBEsol, on the crystal as relaxed in that.", "By direction, the solution came to 0.84 W/(m K) along a, 0.25 along b and 0.54 along c.", "The forces are those of the antiferromagnetic state that was calculated, at 0 K. Its spins then have less symmetry than the crystal, so the fit averages the force constants over their domains, and misses the harmonic forces by 0.5%. Heat that the spins carry is left out, and so is their scattering of phonons. That scattering would lower the lattice's part, above all where the spins are disordered. In our test at 300 K, MnF₂, MnO and MnTe, and NiO and Fe₂O₃ with a U, came out at 0.7 to 1.4 times their measured conductivities, but Cr₂O₃ at 3.4 times.", "The heat capacity is 1.14 MJ/(m³ K). In displacements as large as classical thermal motion's, the cubic forces are 32% of the harmonic ones. The strongest bonds set that figure, which says little of a loosely held atom. Over all the modes, most of which carry little heat, the phonons' widths are on average 5.5% of their frequencies. Four-phonon collisions make 21% of the scattering of those that carry the heat.", "Half of the heat is carried by phonons below 32 cm⁻¹, and nine tenths below 83, in a spectrum that reaches 193. Half is carried by free paths of over 6.6 nm, in modes that hold 2.4% of the heat capacity. Half is carried by phonons that are faster than 1.3 km/s, and half by those that live longer than 5.0 ps. These medians follow whichever modes still carry the heat, so more scattering can raise them. Those figures are of the mean over directions. In the worst one, half of the heat is carried by modes that hold 0.45% of the heat capacity, and the carriers' velocities have a median component that way of 0.76 km/s, and their lifetimes a median of 6.9 ps. In the best, those are 1.6%, 1.2 km/s and 5.2 ps.", "By frequency, in steps of 20 cm⁻¹ from zero, the shares of the heat are 26, 38, 16, 9, 4, 2 and 1%, with 4% above 140. By branch, counted from the lowest at each wavevector, the first 6 carry 17, 17, 20, 9, 8 and 2%, and the other 30 together 28%.", "These are the 8 modes with the largest shares of the heat on this mesh of 750 wavevectors, each with its number of equivalent wavevectors, its frequency, speed and lifetime, and their joint share: branch 3 at q = (1/15, 0, 0), ×2, 15 cm⁻¹, 3.0 km/s, 36 ps, 3.5%; branch 3 at q = (1/15, 1/5, 0), ×4, 18 cm⁻¹, 2.8 km/s, 10 ps, 1.4%; branch 2 at q = (1/15, 0, 0), ×2, 9 cm⁻¹, 1.7 km/s, 40 ps, 1.3%; branch 2 at q = (1/15, 0, 1/5), ×4, 15 cm⁻¹, 1.9 km/s, 19 ps, 1.3%; branch 4 at q = (2/15, 1/5, 1/5), ×8, 34 cm⁻¹, 2.5 km/s, 7.2 ps, 1.3%; branch 3 at q = (0, 1/5, 0), ×2, 9 cm⁻¹, 2.2 km/s, 33 ps, 1.2%; branch 2 at q = (0, 0, 1/5), ×2, 10 cm⁻¹, 1.7 km/s, 29 ps, 1.1%; branch 1 at q = (1/15, 1/5, 0), ×4, 9 cm⁻¹, 1.4 km/s, 29 ps, 1.1%. The modes nearest Γ also stand for the longer waves that the mesh misses, so their shares, and those of the lowest frequencies, depend on the mesh. The four-phonon rates are sampled at random, so the lifetime and share of a mode that is scattered mostly that way can be far off.", "It would be 23% higher without four-phonon scattering, the same with one isotope of each element, and 1% lower by relaxation times, which treat every collision as resisting the flow. Tunnelling between modes gives 19% of it, or 0.11 W/(m K), which is left out of the shares of the heat above. Our own correction for the longest sound waves, which phono3py's mesh samples poorly, gives 7% of the conductivity. In grains of 100 nm, whose walls scatter every phonon, it is 0.49 W/(m K), or 91% as much. That includes 0.11 W/(m K) of tunnelling, which was calculated again with the walls' scattering added to the modes' widths. Of the heat in those grains, tunnelling aside, half is carried below 34 cm⁻¹ and nine tenths below 86, and the lowest three branches carry 50%. With tunnelling, the conductivity within such a grain is 0.75 W/(m K) along a, 0.23 along b and 0.50 along c. Tunnelling isn't calculated again for the mean values without four-phonon scattering and with one isotope of each element, but is held at 0.11 W/(m K).", "By the fitted force constants, the lowest optical mode at Γ is 27 cm⁻¹, with 40% of its kinetic energy on Te (28% on Te2 and 12% on Te1), 30% on Cs and 29% on Gd; and the lowest mode of the waves that double the cell, at the zone-boundary point q = (1, 0, 0) ≡ (0, 1, 0), is 15 cm⁻¹, moving the atoms mostly along c, with 54% of its kinetic energy on Te (30% on Te2 and 24% on Te1) and 30% on Gd. Under 40 cm⁻¹ the fit can be off by tens of cm⁻¹, and can hide a weak instability. A mode can be low because its atoms are heavy, so these shares needn't show which atom is held most loosely.", "At 600 K its phonons are strongly damped. Heat then also shifts their frequencies, which is left out, and can change the value by a third or more.", "A separate calculation of its harmonic spectrum, by frozen waves, found no imaginary mode at its own wavevectors.", "The remaining notes are on the crystal's structure and ground state.", "The ground state's band edges weren't searched for again with spin–orbit coupling, so its gap with that may be too wide."]}, "run_times": {"this_property": ["Drawing of randomly displaced supercells: 1 s on 4 vCPUs (AMD EPYC).", "r²SCAN+rVV10 single point, 62 runs (spin-polarised): from 42 s (96 atoms, 2 k-points) to 4.0 min (120 atoms, 2×2×2 k-mesh) on 16 vCPUs (AMD EPYC), summing to 99 min.", "PBEsol single point (24 atoms, 12 k-points, spin-polarised): 33 s on 4 vCPUs (AMD EPYC).", "PBEsol single point (24 atoms, 64 k-points, spin-polarised): 29 s on 16 vCPUs (AMD EPYC).", "PBEsol relaxation, 2 runs (24 atoms, spin-polarised): 28 s (60 k-points, 2 steps) and 39 s (24 k-points, 7 steps) on 16 vCPUs (AMD EPYC).", "PBEsol single point with band energies, 3 runs (24 atoms, 60 k-points, spin-polarised): from 30 s (bands at 10 k-points) to 1.7 min (bands at 87 k-points) on 16 vCPUs (AMD EPYC), summing to 3.1 min.", "PBEsol DFPT permittivity and Born charges with their ground state (24 atoms, 36 k-points, further k-points of its own for the field's response, spin-polarised): 5.3 min on 16 vCPUs (AMD EPYC).", "phono3py and FourPhonon, phonon Boltzmann transport with three-phonon scattering and randomly sampled four-phonon processes, after a fit of force constants to given forces (12 atoms, 750 three-phonon q-points): 4.6 min on 16 vCPUs (AMD EPYC).", "Together these used 30 vCPU-hours."]}}